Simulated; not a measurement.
{"formula": "SrCa3Ti4O12", "space_group": "Pm", "property": "band gap", "method": {"name": "HSE06, without phonons or spin–orbit coupling, but for the values that name the coupling", "program": "dft", "known_error": "In our tests on 25 oxides of early transition metals to which it gave 2 to 4 eV, HSE06 missed the measured gap, mostly an edge of absorption, by 0.4 eV on average, and was usually too wide."}, "notes": ["Whether the gap is direct is left open, since the calculated cell is nearly 2 copies of a smaller one, whose bands it folds together."], "structure": {"cell": {"a": 5.421, "b": 7.679, "c": 5.462, "beta": 89.87}, "sites": [["Sr", "1a", -0.0031, 0, -0.0026], ["Ca", "1a", 0.4854, 0, 0.5129], ["Ca", "1b", 0.497, 0.5, 0.4457], ["Ca", "1b", 0.9851, 0.5, 0.9358], ["Ti", "2c", 0.4865, 0.252, 0.9775], ["Ti", "2c", 0.9892, 0.2535, 0.4719], ["O", "1a", 0.5466, 0, 0.9554], ["O", "1a", 0.926, 0, 0.4778], ["O", "1b", 0.0665, 0.5, 0.4864], ["O", "1b", 0.4225, 0.5, 0.0045], ["O", "2c", 0.2179, 0.2267, 0.7586], ["O", "2c", 0.2865, 0.2126, 0.267], ["O", "2c", 0.7154, 0.291, 0.6954], ["O", "2c", 0.7848, 0.2871, 0.1919]], "relaxed_in": "r²SCAN", "starting_structure": "a calculated one from the Materials Project"}, "values": {"band_gap_eV": 3.86, "gap_type": null, "least_direct_gap_eV": null, "band_gap_with_spin_orbit_eV": 3.86}, "ground_state": {"method": "r²SCAN", "program": "dft", "energy_above_hull_meV_per_atom": 11, "band_gap_eV": 2.73, "magnetic_order": "none"}, "notes_on_the_results": {"notes": ["Spin–orbit coupling doesn't change the gap in r²SCAN on this structure, and so is taken not to change HSE06's."]}, "run_times": {"this_property": ["HSE06 single point with band energies (20 atoms, 45 k-points, bands at 11 k-points): 36 s on 16 vCPUs (AMD EPYC).", "r²SCAN+SOC single point with band energies (20 atoms, 36 k-points, with a search for the band edges over many further k-points): 71 s on 16 vCPUs (AMD EPYC).", "Together these used 29 vCPU-minutes.", "Of these, the runs added for a study of the band edges with spin–orbit coupling (methods run: r²SCAN+SOC) used 19 vCPU-minutes.", "A calculation may also rest on runs that weren't added for it."]}}